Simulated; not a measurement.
{"formula": "Ba2Ta15O32", "space_group": "R-3", "property": "surface energy and work function", "of": {"face": "(1 0 -1 1)", "terminations": ["half a plane of O, with O (out of TaO3) at 0.18 Å, Ta at 0.63 Å, O (out of TaO2) at 1.01 Å, 2 O (out of 3 O) at 1.28 Å and Ta at 1.54 Å beneath it as cut", "O (out of 3 O), with TaO (out of TaO2) at 0.33 Å, TaO2 (out of TaO3) at 1.12 Å, half a plane of O at 1.30 Å and Ta at 1.58 Å beneath it as cut"]}, "method": {"name": "r²SCAN on a slab", "program": "dft"}, "notes": ["The cut isn't flat, but goes round some atoms.", "The cut breaks 11.7 Ta–O (1.93 to 2.21 Å) and 4.2 Ba–O (2.91 to 3.15 Å) bonds per nm², for the two new faces together.", "The slab's two sides differ, so its energy and stress are their means, and any pair of numbers is in the order of the terminations.", "The slab is bare and stoichiometric. A learned potential (PET-OMat) chose its cut and starting positions, from which r²SCAN relaxed it, with its middle held.", "The values leave out spin–orbit coupling."], "caution": "Some of these results are doubtful; see the notes after them.", "structure": {"cell": {"a": 7.8, "c": 35.605}, "sites": [["Ba", "6c", 0, 0, 0.3603], ["Ta", "3a", 0, 0, 0], ["Ta", "6c", 0, 0, 0.1389], ["Ta", "18f", 0.0233, 0.2147, 0.5324], ["Ta", "18f", 0.0696, 0.4741, 0.401], ["O", "6c", 0, 0, 0.2377], ["O", "18f", 0.0104, 0.2146, 0.0317], ["O", "18f", 0.0297, 0.2352, 0.4314], ["O", "18f", 0.0589, 0.2337, 0.293], ["O", "18f", 0.06, 0.2364, 0.8958], ["O", "18f", 0.0724, 0.2381, 0.1668]], "relaxed_in": "r²SCAN", "starting_structure": "a measured one from the Crystallography Open Database", "slab": {"atoms": 98, "thickness_A": 13.3, "surface_cell": {"a": 7.8, "b": 12.69, "gamma": 107.9}}}, "values": {"mean_surface_energy_J_per_m2": null, "work_function_eV": null}, "ground_state": {"method": "r²SCAN", "program": "dft", "energy_above_hull_meV_per_atom": 0, "magnetic_order": "none"}, "notes_on_the_results": {"notes": ["More than 3.5 Å below the face, neighbouring atoms move 0.6 Å against each other as the slab relaxes, so it may no longer be a piece of this crystal. So its figures are unreliable, and none is given as a value.", "The remaining notes are on the crystal's structure and ground state.", "The ground state's Fermi level lies less than 0.1 eV above a gap of about 1.4 eV, with 1 electron between them for every 49 atoms."], "on_the_method": {"known_error": "None applies, since it gives no value."}}, "run_times": {"this_property": ["The learned potential PET-OMat, first guess at the structure, which DFT may not use (49 atoms): 9 s on 4 vCPUs (AMD EPYC).", "The learned potential PET-OMat, screening and relaxations of candidate slabs, 4 runs: from 2.5 min (at most 112 atoms, 1 face) to 14 min (at most 200 atoms, 9 faces) on 16 vCPUs (AMD EPYC), summing to 26 min.", "r²SCAN relaxation in a fixed cell, 3 runs (98 atoms, 15 k-points, cell with vacuum): from 2.0 min (7 steps) to 5.0 min (12 steps) on 16 vCPUs (AMD EPYC), summing to 11 min.", "r²SCAN single point, 6 runs: from 2.0 min (98 atoms, 28 k-points, cell with vacuum) to 4.6 min (98 atoms, 35 k-points, cell with vacuum) on 16 vCPUs (AMD EPYC), summing to 19 min.", "Together these used 15 vCPU-hours.", "These runs were for 3 cuts of its faces together."]}}